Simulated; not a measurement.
{"formula": "Ca5Sb3F", "space_group": "I4/mcm", "property": "electronic permittivity and Born charges", "method": {"name": "HSE06 perturbation theory, with the ions held, on the structure from r²SCAN+rVV10", "program": "dft", "known_error": "In our tests of HSE06 on 19 crystals without moments, the electronic permittivity was typically 2% from the measured one, and at worst 35% too low."}, "notes": ["The structure's stability wasn't tested in HSE06.", "The values leave out spin–orbit coupling.", "The remaining notes are on the crystal's structure and ground state.", "Without spin–orbit coupling, a narrow gap in r²SCAN+rVV10 of a compound of Sb, Te, Hg or Tl can be too wide as well as too narrow.", "With spin–orbit coupling a gap in r²SCAN+rVV10 is usually too narrow, so it needn't be nearer the real one than the gap without."], "caution": "Some of these results are doubtful; see the notes after them.", "values": {"electronic_permittivity": null, "refractive_index": null, "principal_refractive_indices": null, "birefringence": null, "reflectance_below_the_gap": null, "electronic_polarisability_Å3_per_formula_unit": null, "electronic_permittivity_tensor": null, "born_charges_e": null}, "structure": {"cell": {"a": 8.442, "c": 13.827}, "sites": [["Ca", "4c", 0, 0, 0], ["Ca", "16l", 0.148, 0.648, 0.1411], ["Sb", "4a", 0, 0, 0.25], ["Sb", "8h", 0.3438, 0.8438, 0], ["F", "4b", 0, 0.5, 0.25]], "relaxed_in": "r²SCAN+rVV10", "starting_structure": "a guess, made by putting other elements into another crystal's structure, and relaxing or resizing it with learned potentials"}, "ground_state": {"method": "r²SCAN+rVV10", "program": "dft", "energy_above_hull_meV_per_atom": 0, "magnetic_order": "none"}, "notes_on_the_results": {"notes": ["Those differ slightly, which adds to the error of any difference between the runs, and can by itself fail a check.", "The numbers that follow are only as calculated, and are too unsure to count as results. The response to a field didn't converge with the k-points of our usual mesh, and no finer one was run.", "Electronic permittivity ε∞, with the ions held: 8.77 in the plane of a and b and 7.70 along c, with a mean of 8.42. Well below the gap and above the vibrations, the mean gives a refractive index of 2.901, and the birefringence is 0.187, with the lower index for a field along c.", "Born charges in e, as means over directions: Ca1 +2.24, Ca2 +2.35 (principal values +2.10, +2.36 and +2.60), Sb1 −3.25, Sb2 −3.13 (principal values −3.52, −3.21 and −2.67), F −2.13 (principal values −2.58, −1.90 and −1.90).", "Where the gap without exact exchange is narrow or closed, as it is here, HSE06's electronic permittivity can be far off."]}, "run_times": {"this_property": ["HSE06 single point (18 atoms, 16 k-points): 19 s on 16 vCPUs (Intel Xeon).", "HSE06 DFPT permittivity and Born charges with their ground state (18 atoms, 16 k-points): 8.6 min on 32 vCPUs (Intel Xeon).", "r²SCAN DFPT permittivity and Born charges with their ground state (18 atoms, 16 k-points): 70 s on 16 vCPUs (Intel Xeon).", "r²SCAN DFPT permittivity and Born charges with their ground state (18 atoms, 75 k-points, 7×7×7 k-mesh for the density and further k-points of its own for the field's response): 2.5 min on 16 vCPUs (AMD EPYC).", "Together these used 5.7 vCPU-hours."]}}